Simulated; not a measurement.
{"formula": "La4GaC", "space_group": "Cmc2_1", "property": "magnetic ground state among collinear orders", "method": {"name": "r²SCAN", "program": "dft", "known_error": "On metals with no moment on V to Ni or in an f shell in our tests, it told rightly whether a magnet has a net moment or is an antiferromagnet in 4 of 7, gave moments to 7 of 18 that have no magnetic order, and made weak magnets' moments several times too large. Its competing phases and elements may have used any of our builds. Put on one zero, their energies agreed within 0.13 meV per atom in nine of ten, but about one magnetic run in fifty ended in another state."}, "notes": ["The moments are spins alone, and a site's is that within a sphere whose radius is about 0.4 of its atom's shortest bond.", "A label such as La4 counts that element's sites, in the structure's order.", "The polarisation is averaged over about 0.1 eV.", "This is the lowest state found from two collinear starts."], "caution": "Some of these results are doubtful; see the notes after them.", "structure": {"cell": {"a": 5.242, "b": 18.793, "c": 6.954}, "sites": [["La", "4a", 0, 0.0366, 0], ["La", "4a", 0, 0.1783, 0.3695], ["La", "4a", 0, 0.1937, 0.8633], ["La", "4a", 0, 0.4237, 0.1087], ["Ga", "4a", 0, 0.3656, 0.6081], ["C", "4a", 0, 0.0903, 0.6387]], "relaxed_in": "r²SCAN", "starting_structure": "a calculated one from the Alexandria database"}, "values": {"magnetic_order": "ferromagnetic", "kind_of_order_is_decided_in_this_method": false, "net_moment_μB_per_formula_unit": 0.22, "magnetisation_T": 0.015, "site_moments_μB": {"La4": 0.03}, "spin_polarisation_at_fermi_level_percent": 9}, "ground_state": {"method": "r²SCAN", "program": "dft", "energy_above_hull_meV_per_atom": 70}, "notes_on_the_results": {"notes": ["The magnetic order is undecided, since no order with opposed spins was tried. The values are for parallel spins. DFT often gives a metal weak moments that the real one lacks, so this one's may not be real."]}}